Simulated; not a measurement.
{"material": "amorphous SiO₂/largely crystalline HfO₂ with an oxide layer of 75% Li and 25% Pb", "family": "dipole layers between amorphous silica and largely crystalline hafnia", "design": {"dopant": "Li", "codopant": "Pb", "share": 25}, "added_cations_1e14_per_cm2": {"Li": 5.44, "Pb": 1.81}, "method": "Learned potentials made this structure. NEP89 quenched the two films, and PET-MAD relaxed them, and then, with every mass set to 25 u, melted the middle of the stack at 5000 K, held it at 3200 K for 4.5 ps, cooled it to 1400 K in 9 ps and then to 100 K, and relaxed it. r²SCAN at 500 eV (PAW, Γ point, dipole correction) then relaxed it for up to 12 steps, towards 0.12 eV/Å. Atoms tagged 0 stayed where the potentials put them, and those tagged 2 moved as one body. The undoped stacks' and crystalline oxides' values were calculated beforehand in the DFT code, with the same PAW files. A threshold shift is the vacuum step of a blank, which is the same stack with a layer of HfO₂, less this stack's.", "check_against_measurements": "This method missed its check: for six elements, differences between mean shifts were 0.32 V off, where 0.25 was allowed and predicting no change gives 0.44. That supports a large change's direction, and not its size. The other quantities are unchecked. No measured shift was compared for Li. No measured shift was compared for Pb.", "limits": "There is no silicon channel, gate metal or fixed charge, and the layer was put at the interface by hand. The potentials have no explicit long-range electrostatics. PET-MAD's energies favour large dipoles more than r²SCAN's do, so it probably exaggerates differences between layers. The slab's free faces can set its gap. The melt's height is fixed by an assumed volume for each oxide, which the added thickness mostly repeats.", "note": "This is one small glass. Its step scatters from glass to glass by 0.6 to 1.2 V, depending on the layer, so only the mean of many is a prediction. A state's shares are as the DFT code divides it among the atoms, and another division would give other shares.", "zero_of_the_shifts": "The blank only adds HfO₂ to HfO₂, which should shift nothing, yet its vacuum step lies 0.26 ± 0.05 V from that of the stack with no layer, for an unknown cause. So the zero of these shifts is unsure by about that much, and those from the blank were mostly more negative than the measured ones.", "threshold_shift_of_all_cells_V": {"mean": -0.996, "standard_error": 0.079, "cells": 126, "mean_from_the_stack_with_no_layer": -0.726}, "r2SCAN": {"vacuum_step_hafnia_less_silica_eV": -0.305, "slab_gap_eV": 3.995, "highest_filled_state_shares": {"O": 0.94, "Si": 0.0, "Hf": 0.05, "Li": 0.0, "Pb": 0.01}, "lowest_empty_state_shares": {"O": 0.45, "Si": 0.06, "Hf": 0.11, "Li": 0.01, "Pb": 0.36}, "threshold_shift_V": -1.355, "largest_force_left_eV_per_angstrom": 0.818, "dopants": {"Li": {"effective_coordination_number": 3.22, "oxygen_bond_angstrom": 1.993, "share_of_its_oxygens_on_Si": 0.75, "share_of_its_oxygens_on_Hf": 0.45}, "Pb": {"effective_coordination_number": 3.73, "oxygen_bond_angstrom": 2.378, "share_of_its_oxygens_on_Si": 0.78, "share_of_its_oxygens_on_Hf": 0.33}}, "Si_O_Si_bridges": 43, "oxygens_on_one_Si": 11, "O_O_bonds": 0}, "structure_from_the_learned_potentials": {"cell_angstrom": [10.5, 10.5, 28.0], "elements": "O O O O O O Si O O O O Si O Si O O O O O O Si Si O O O Si O O Si Si O O Si O O O Si Si O O O Si O Si O Si O O O O O Si Si Si O O Si Si O Si O Si O Si O O O Si O O O Si O Hf Hf O O Hf O Hf Hf O O Hf O O Hf O O O O O Hf Hf Hf O O O O O O Hf O Hf O O O Hf O Hf O Hf Hf Hf O O Hf O O O O O O Hf O O O O O O O O Hf O O O Hf Hf O O Hf Hf O O O Li Li O O Li O Li Li Pb O Pb Li", "tags": "0111001010010010101010111001010000101100101101000110011100100100110111011222112211222222211111112221222212221112211111212111122211211221212221111111111111111", "positions_angstrom": [[5.513, 0.102, 5.729], [9.988, 0.594, 10.124], [10.018, 5.288, 12.109], [6.008, 7.253, 10.758], [1.048, 9.253, 6.492], [4.401, 6.578, 8.617], [4.337, 3.467, 9.879], [0.268, 1.223, 5.688], [6.02, 0.913, 12.644], [9.171, 1.807, 7.674], [7.974, 6.078, 5.56], [4.679, 1.799, 12.47], [6.774, 4.021, 6.538], [9.333, 6.546, 8.301], [8.172, 2.02, 11.847], [2.059, 8.61, 8.806], [9.905, 7.99, 12.156], [5.366, 3.629, 8.62], [9.412, 6.596, 9.903], [2.837, 3.448, 9.179], [5.0, 7.727, 9.6], [8.251, 4.642, 6.338], [4.362, 4.71, 10.958], [5.652, 5.753, 12.984], [4.892, 3.278, 13.183], [6.03, 10.327, 8.743], [4.247, 4.987, 6.575], [6.658, 0.181, 10.221], [10.263, 1.562, 8.826], [2.12, 8.326, 10.358], [8.074, 7.434, 7.747], [4.642, 2.486, 6.321], [9.298, 1.867, 6.054], [9.106, 3.44, 5.616], [8.904, 8.285, 14.64], [2.879, 0.58, 6.228], [7.312, 0.664, 11.683], [0.621, 0.463, 15.73], [4.71, 0.629, 8.202], [7.489, 8.835, 5.633], [1.913, 1.421, 10.567], [4.408, 0.924, 6.612], [1.36, 6.947, 10.837], [0.747, 0.505, 11.243], [7.22, 0.104, 7.689], [4.422, 4.756, 12.648], [5.75, 8.758, 8.506], [9.016, 5.047, 7.727], [2.831, 7.26, 6.672], [0.397, 0.979, 12.689], [1.482, 9.52, 11.211], [1.318, 0.357, 6.608], [1.547, 7.996, 7.399], [1.655, 2.96, 10.181], [3.026, 5.325, 13.138], [1.599, 3.883, 11.447], [7.268, 7.373, 6.313], [4.265, 6.544, 6.995], [8.152, 9.933, 12.469], [5.257, 3.793, 7.007], [1.049, 0.831, 8.145], [5.98, 7.26, 12.415], [5.643, 7.14, 6.353], [7.098, 10.354, 6.077], [4.556, 2.168, 10.852], [3.735, 8.245, 10.56], [0.276, 7.023, 7.681], [8.636, 8.469, 13.053], [5.181, 8.408, 13.145], [0.168, 3.023, 9.449], [8.124, 0.929, 5.416], [10.248, 6.648, 11.309], [9.136, 7.517, 18.234], [0.41, 2.083, 22.154], [0.41, 7.338, 22.152], [5.663, 3.236, 22.575], [3.564, 0.992, 13.296], [7.487, 1.049, 18.395], [9.164, 8.488, 22.576], [9.161, 9.923, 21.048], [0.36, 1.047, 18.56], [9.315, 2.238, 18.16], [2.155, 8.486, 22.578], [7.41, 7.339, 22.157], [7.41, 0.834, 20.567], [3.91, 0.834, 20.565], [2.16, 4.672, 21.055], [5.661, 8.487, 22.584], [9.161, 6.045, 22.525], [5.632, 2.183, 18.757], [7.21, 2.455, 16.829], [2.158, 4.895, 18.894], [5.665, 8.877, 17.318], [9.045, 8.864, 16.551], [5.596, 3.605, 17.34], [0.6, 7.628, 16.679], [7.414, 3.56, 20.76], [3.91, 6.085, 20.57], [0.413, 6.076, 20.572], [9.092, 5.018, 18.805], [0.412, 3.551, 20.763], [3.91, 7.336, 22.156], [5.657, 0.796, 22.522], [2.159, 9.921, 21.047], [3.914, 2.39, 16.808], [0.41, 8.8, 20.754], [2.163, 6.043, 22.526], [5.662, 4.676, 21.051], [5.675, 7.432, 18.725], [3.937, 1.016, 18.445], [7.196, 7.641, 16.629], [5.66, 9.924, 21.053], [9.164, 4.674, 21.054], [7.449, 6.331, 18.376], [1.002, 1.926, 16.369], [1.966, 10.138, 15.342], [2.2, 3.61, 17.305], [5.679, 10.167, 18.917], [2.158, 3.233, 22.583], [9.133, 10.348, 18.996], [3.911, 3.559, 20.766], [2.132, 7.386, 18.682], [2.136, 2.203, 18.726], [3.888, 6.304, 18.441], [3.863, 4.865, 16.977], [9.159, 0.793, 22.52], [3.911, 8.807, 20.767], [0.41, 0.827, 20.569], [7.408, 10.112, 16.96], [9.018, 3.566, 14.822], [7.409, 6.086, 20.572], [0.329, 10.077, 17.168], [8.911, 3.727, 16.726], [9.161, 3.235, 22.58], [5.658, 6.045, 22.525], [3.928, 7.718, 16.88], [7.411, 2.09, 22.15], [2.201, 8.82, 17.209], [7.41, 8.808, 20.766], [2.159, 0.791, 22.519], [3.909, 2.086, 22.151], [0.351, 6.286, 18.286], [2.252, 10.137, 18.846], [4.104, 10.222, 16.88], [7.261, 5.004, 16.79], [9.356, 3.437, 11.122], [3.52, 0.982, 15.392], [5.662, 4.906, 18.896], [7.54, 7.301, 12.84], [7.426, 6.596, 15.042], [0.426, 4.66, 16.924], [9.312, 0.886, 13.476], [2.494, 5.483, 11.296], [3.095, 9.25, 13.337], [9.664, 0.207, 15.164], [0.916, 4.094, 13.557], [7.78, 3.09, 13.504]]}, "structure_after_r2SCAN": {"cell_angstrom": [10.5, 10.5, 28.0], "elements": "O O O O O O Si O O O O Si O Si O O O O O O Si Si O O O Si O O Si Si O O Si O O O Si Si O O O Si O Si O Si O O O O O Si Si Si O O Si Si O Si O Si O Si O O O Si O O O Si O Hf Hf O O Hf O Hf Hf O O Hf O O Hf O O O O O Hf Hf Hf O O O O O O Hf O Hf O O O Hf O Hf O Hf Hf Hf O O Hf O O O O O O Hf O O O O O O O O Hf O O O Hf Hf O O Hf Hf O O O Li Li O O Li O Li Li Pb O Pb Li", "tags": "0111001010010010101010111001010000101100101101000110011100100100110111011222112211222222211111112221222212221112211111212111122211211221212221111111111111111", "positions_angstrom": [[5.513, 0.102, 5.729], [10.08, 0.644, 10.204], [9.991, 5.658, 12.175], [6.079, 7.185, 10.633], [1.048, 9.253, 6.492], [4.401, 6.578, 8.617], [4.332, 3.493, 9.854], [0.268, 1.223, 5.688], [6.097, 1.121, 12.638], [9.171, 1.807, 7.674], [7.974, 6.078, 5.56], [4.685, 1.878, 12.402], [6.774, 4.021, 6.538], [9.333, 6.546, 8.301], [8.123, 2.214, 11.594], [2.059, 8.61, 8.806], [10.006, 8.374, 11.818], [5.366, 3.629, 8.62], [9.445, 6.61, 9.881], [2.837, 3.448, 9.179], [5.028, 7.722, 9.571], [8.251, 4.642, 6.338], [4.403, 4.757, 10.879], [5.954, 5.684, 12.802], [4.836, 3.371, 13.118], [6.03, 10.327, 8.743], [4.247, 4.987, 6.575], [6.582, 0.249, 10.191], [10.263, 1.562, 8.826], [2.204, 8.454, 10.366], [8.074, 7.434, 7.747], [4.642, 2.486, 6.321], [9.298, 1.867, 6.054], [9.106, 3.44, 5.616], [9.045, 8.547, 14.324], [2.879, 0.58, 6.228], [7.274, 0.836, 11.557], [0.433, 0.633, 14.688], [4.71, 0.629, 8.202], [7.489, 8.835, 5.633], [1.858, 1.67, 10.786], [4.408, 0.924, 6.612], [1.43, 7.091, 10.83], [0.812, 0.583, 11.353], [7.22, 0.104, 7.689], [4.549, 4.888, 12.55], [5.75, 8.758, 8.506], [9.016, 5.047, 7.727], [2.831, 7.26, 6.672], [0.358, 0.953, 12.862], [1.687, 9.7, 11.23], [1.318, 0.357, 6.608], [1.547, 7.996, 7.399], [1.592, 3.142, 10.187], [3.275, 5.676, 13.008], [1.448, 4.202, 11.328], [7.268, 7.373, 6.313], [4.265, 6.544, 6.995], [8.162, 10.133, 12.247], [5.257, 3.793, 7.007], [1.049, 0.831, 8.145], [6.237, 7.213, 12.263], [5.643, 7.14, 6.353], [7.098, 10.354, 6.077], [4.602, 2.206, 10.793], [3.818, 8.317, 10.538], [0.276, 7.023, 7.681], [8.728, 8.697, 12.775], [5.591, 8.393, 13.079], [0.142, 3.053, 9.389], [8.124, 0.929, 5.416], [10.31, 6.889, 11.237], [9.103, 7.86, 17.47], [0.249, 2.474, 21.356], [0.25, 7.729, 21.354], [5.502, 3.628, 21.777], [3.567, 0.953, 13.032], [7.271, 1.499, 17.62], [9.003, 8.879, 21.778], [9.0, 10.314, 20.25], [0.268, 1.302, 17.663], [9.169, 2.553, 17.414], [1.994, 8.877, 21.78], [7.249, 7.731, 21.359], [7.249, 1.225, 19.769], [3.749, 1.225, 19.767], [2.0, 5.064, 20.257], [5.5, 8.879, 21.786], [9.0, 6.437, 21.727], [5.466, 2.605, 17.962], [7.062, 2.888, 16.035], [2.036, 5.27, 18.096], [5.455, 9.267, 16.602], [8.749, 9.481, 16.087], [5.429, 4.017, 16.536], [0.865, 7.552, 15.906], [7.253, 3.951, 19.962], [3.749, 6.476, 19.772], [0.252, 6.468, 19.774], [8.916, 5.356, 18.032], [0.251, 3.942, 19.965], [3.749, 7.727, 21.358], [5.496, 1.187, 21.724], [1.998, 10.312, 20.249], [3.771, 2.746, 16.054], [0.249, 9.192, 19.956], [2.002, 6.435, 21.728], [5.501, 5.068, 20.253], [5.499, 7.832, 18.002], [3.754, 1.393, 17.677], [7.077, 8.122, 16.038], [5.499, 10.316, 20.254], [9.003, 5.066, 20.256], [7.323, 6.743, 17.636], [0.98, 2.004, 15.511], [1.707, 10.091, 14.563], [2.097, 3.972, 16.529], [5.454, 10.584, 18.16], [1.997, 3.624, 21.785], [8.906, 10.646, 18.078], [3.75, 3.95, 19.968], [2.032, 7.801, 18.057], [1.934, 2.576, 17.918], [3.742, 6.692, 17.664], [3.726, 5.235, 16.202], [8.998, 1.184, 21.722], [3.75, 9.199, 19.969], [0.249, 1.218, 19.77], [7.025, 10.627, 16.201], [9.075, 3.787, 14.182], [7.248, 6.478, 19.774], [0.233, 10.234, 16.397], [8.774, 4.083, 16.113], [9.0, 3.627, 21.782], [5.498, 6.437, 21.727], [3.814, 8.053, 16.078], [7.25, 2.481, 21.352], [2.035, 9.102, 16.475], [7.249, 9.199, 19.968], [1.998, 1.182, 21.721], [3.748, 2.477, 21.353], [0.286, 6.611, 17.527], [2.07, 10.542, 18.091], [3.836, 10.556, 16.141], [7.186, 5.453, 16.003], [9.273, 3.783, 11.005], [3.102, 1.262, 14.833], [5.536, 5.308, 18.088], [7.828, 7.359, 12.504], [7.621, 6.952, 14.624], [0.258, 4.868, 16.245], [9.083, 1.395, 13.153], [2.568, 5.643, 11.282], [3.434, 9.035, 13.284], [9.272, 0.603, 14.771], [0.747, 4.513, 13.565], [7.47, 3.328, 13.272]]}, "run_times": ["melt and quench of 2 cells with the learned potential PET-MAD, 64 runs (157 atoms): 3,296 to 5,521 s each on 4 vCPUs (AMD EPYC, Intel Xeon).", "r²SCAN relaxation, 126 runs (157 atoms): 100 to 691 s each on 16 vCPUs (AMD EPYC, Intel Xeon).", "HSE06 single point, 4 runs (157 atoms): 333 to 671 s each on 16 vCPUs (AMD EPYC, Intel Xeon)."]}